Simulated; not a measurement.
{"formula": "C18H12MnN2O4", "space_group": "P-1", "property": "band gap", "method": {"name": "HSE06, without phonons or spin–orbit coupling", "program": "dft", "known_error": "In our tests on eight chalcogenides of divalent manganese, HSE06 missed the measured gap by 0.3 eV on average, and was about 1 eV too narrow in the one oxide."}, "notes": ["Whether the gap is direct is judged in the zone of the magnetic cell, which is twice as large as the crystal's primitive cell and folds its bands.", "Excitations within a partly filled d shell can absorb light far below this gap.", "The remaining notes are on the crystal's structure and ground state.", "r²SCAN+rVV10 can choose the wrong magnetic order, or give one to a crystal that really has none."], "caution": "The crystal's structure or ground state is in some doubt; see the notes after the results.", "values": {"band_gap_eV": 2.62, "gap_type": "direct", "least_direct_gap_eV": 2.62}, "structure": {"cell": {"a": 8.578, "b": 9.043, "c": 11.58, "alpha": 88.64, "beta": 112.67, "gamma": 107.5}, "sites": [["N", "2i", 0.2231, 0.3451, 0.0485], ["N", "2i", 0.2028, 0.6082, 0.311], ["H", "2i", 0.0553, 0.1406, 0.0741], ["H", "2i", 0.0172, 0.4395, 0.3535], ["H", "2i", 0.049, 0.7435, 0.5163], ["H", "2i", 0.0794, 0.8918, 0.7065], ["H", "2i", 0.2432, 0.1362, 0.2931], ["H", "2i", 0.2086, 0.457, 0.5793], ["H", "2i", 0.3804, 0.1914, 0.4928], ["H", "2i", 0.3334, 0.9616, 0.1376], ["H", "2i", 0.4158, 0.7928, 0.831], ["H", "2i", 0.3819, 0.4376, 0.7396], ["H", "2i", 0.4139, 0.5448, 0.0423], ["H", "2i", 0.4054, 0.7778, 0.2857], ["Mn", "2i", -0.0234, 0.6224, 0.1319], ["C", "2i", 0.0183, 0.0841, 0.6063], ["C", "2i", 0.0364, 0.1781, 0.7175], ["C", "2i", 0.0261, 0.8555, 0.51], ["C", "2i", 0.0439, 0.9384, 0.6161], ["C", "2i", 0.1803, 0.2337, 0.1195], ["C", "2i", 0.1518, 0.5201, 0.3926], ["C", "2i", 0.2174, 0.7133, 0.9692], ["C", "2i", 0.2876, 0.2332, 0.2446], ["C", "2i", 0.2601, 0.5304, 0.5185], ["C", "2i", 0.3799, 0.4576, 0.1019], ["C", "2i", 0.3608, 0.863, 0.9827], ["C", "2i", 0.368, 0.7095, 0.3546], ["C", "2i", 0.4482, 0.3538, 0.3015], ["C", "2i", 0.4079, 0.9793, 0.0785], ["C", "2i", 0.4534, 0.8845, 0.9042], ["C", "2i", 0.433, 0.6361, 0.565], ["C", "2i", 0.4945, 0.467, 0.2257], ["C", "2i", 0.5135, 0.2733, 0.5208], ["O", "2i", 0.035, 0.8837, 0.2093], ["O", "2i", 0.1197, 0.3233, 0.7309], ["O", "2i", 0.16, 0.6178, 0.8729], ["O", "2i", 0.1678, 0.6881, 0.0589]], "relaxed_in": "r²SCAN+rVV10", "starting_structure": "a measured one from the Crystallography Open Database"}, "ground_state": {"method": "r²SCAN+rVV10", "program": "dft", "energy_above_hull_meV_per_atom": 203, "band_gap_eV": 1.09, "magnetic_order": "antiferromagnetic"}, "notes_on_the_results": {"notes": ["The remaining notes are on the crystal's structure and ground state.", "The crystal's relaxation moved far from the starting structure.", "Its volume ends 10% smaller and its cell's b ends 12% shorter than in the measured structure from which it began, which is beyond the usual error."]}, "run_times": {"this_property": ["HSE06 single point with band energies (148 atoms, 4 k-points, bands at 1 k-point, spin-polarised): 2.2 min on 32 vCPUs (AMD EPYC)."]}}